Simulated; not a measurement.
{"formula": "TeSe5", "space_group": "C2", "property": "point defect", "of": {"defect": "Sb on Se's site", "site": ["Se", "2b", 0, 0.9516, 0.5]}, "method": {"name": "DD-RSH-CAM supercell at one k-point, with the atoms held where r²SCAN+rVV10 left them after a search in PBEsol, and corrected for its size", "program": "VASP 6.6.1, with our DFT code for the band gap and the permittivities, and pydefect 0.10.1 for the correction", "known_error": "Four deep acceptors' levels were 0.4 to 1.2 eV deeper than measured."}, "notes": ["Charges from +1 to −1 were calculated, in a supercell of 48 atoms whose images lie 11.4 Å apart. There, at one mean-value k-point, away from Γ, VASP relaxed eleven defect structures with PBEsol, and then, with r²SCAN+rVV10, the best at each charge that the defect held. A relaxation stops, often at its first step in the second functional, once it is predicted to gain under 4 meV more in the first or 8 meV in the second, and that gain is counted. One that runs out of steps may have up to 50 meV left. The size correction (after Kumagai and Oba) uses a static permittivity of 12.1 to 19.0 by axis. Of three sites it is on the one that is lowest at a charge of −1, by 0.10 and 0.17 eV in PBEsol. Its other charges were started only there, and on another site its levels may differ. Of the five sites that Se has, only three were calculated.", "Only the nearest neighbours are listed, so longer bonds may be left out.", "The remaining notes are on the crystal's structure and ground state.", "Without spin–orbit coupling, a narrow gap in r²SCAN+rVV10 of a compound of Sb, Te, Hg or Tl can be too wide as well as too narrow."], "caution": "Some of these results are doubtful; see the notes after them.", "structure": {"cell": {"a": 7.542, "b": 4.278, "c": 10.382, "beta": 90.66}, "sites": [["Te", "2a", 0, 0, 0], ["Se", "2b", 0, 0.9516, 0.5], ["Se", "4c", 0.1146, 0.6126, 0.3391], ["Se", "4c", 0.1149, 0.6164, 0.824]], "relaxed_in": "r²SCAN+rVV10", "starting_structure": "a calculated one, made by putting other elements into a structure from the Materials Project or the Crystallography Open Database and relaxing it with the learned potential PET-OMat"}, "values": {"host_band_gap_eV": 1.35, "stable_charges": [0, -1], "transition_levels": [{"charges": "0/-1", "above_valence_band_eV": null, "below_conduction_band_eV": null}]}, "ground_state": {"method": "r²SCAN+rVV10", "program": "our DFT code", "energy_above_hull_meV_per_atom": 1, "magnetic_order": "none"}, "notes_on_the_results": {"notes": ["VASP then ran DD-RSH-CAM on two of the defect's structures and on the perfect cell, with the atoms held. Those are the states that were stable in r²SCAN or might become so, and the hybrid hasn't tested any other charge. The valence-band top is the perfect cell's highest level, moved by r²SCAN's step from its k-point to the true top, and the gap of 1.3 eV is DD-RSH-CAM's by our DFT code. These values leave out spin–orbit coupling, which narrows the ground state's gap by 0.03 eV. DD-RSH-CAM's share of exact exchange falls from 100% at short range to 8% at long range, which is the inverse of the crystal's electronic permittivity, and is half way between at 0.4 Å.", "A carrier is widely spread in the hybrid. In so small a cell its exchange with itself and the size correction then make its level too deep, so that isn't settled. In our tests such acceptors came out 0.15 to 0.35 eV deeper than measured.", "As the Fermi level rises through the gap, the defect's charge goes from 0 to −1. (0/−1) isn't settled, and came out 0.53 eV above the valence-band top and 0.82 eV below the conduction-band bottom. No positive state was found to be stable in the gap.", "Counting from the valence-band top, the study from r²SCAN+rVV10's energies, in HSE06's gap of 1.4 eV, has (0/−1) shallow, about 0.023 eV from the valence-band top by a hydrogen-like model.", "At a charge of −1, it has 4 Se at 2.63 to 2.91 Å, where Se had 2 Se at 2.38 Å, and lies 0.3 Å off the site. At a charge of 0, with one unpaired electron and 33% of the atoms' spin on one Se, it has 5 Se at 2.62 to 3.19 Å, where Se had 2 Se at 2.38 Å, and lies 0.3 Å off the site.", "At a charge of 0, DD-RSH-CAM leaves a force of 0.8 eV/Å, net of any in the perfect cell, on an atom, so that state might gain up to some tenths of an eV by relaxing. At a charge of 0 a carrier has a wide orbital, which in so small a cell gains up to 0.13 eV too much by exchange with itself, so it may be bound that much less.", "The remaining notes are on the crystal's structure and ground state.", "The crystal's relaxation began in space group P1 with 6 atoms in the primitive cell, and ended within 0.03 Å of the higher symmetry of space group C2."]}, "run_times": {"this_property": ["Our DFT code, r²SCAN DFPT permittivity and Born charges with their ground state (6 atoms, 168 k-points, 1,014-point k-mesh for the density and further k-points of its own for the field's response): 3.9 min on 16 vCPUs (AMD EPYC).", "Our DFT code, RPA@r²SCAN dielectric matrix at one q-point with its ground state (6 atoms, 4 k-points, 699 empty bands, 150 eV screening cutoff): 11 s on 16 vCPUs (AMD EPYC).", "Our DFT code, DD-RSH-CAM single point (6 atoms, 96 k-points): 2.1 min on 16 vCPUs (AMD EPYC).", "Our DFT code, DD-RSH-CAM's screened stand-in single point with band energies (6 atoms, 96 k-points, bands at 6 k-points): 3.8 min on 16 vCPUs (AMD EPYC).", "Our DFT code, r²SCAN single point, 2 runs (6 atoms): 14 s (60 k-points) and 28 s (252 k-points) on 4 vCPUs (Intel Xeon).", "Our DFT code, r²SCAN single point with band energies, 5 runs (6 atoms): from 8 s (60 k-points, bands at 15 k-points) to 53 s (60 k-points, bands at 166 k-points) on 4 vCPUs, summing to 2.1 min.", "Our DFT code, HSE06 single point with band energies (6 atoms, 96 k-points, bands at 7 k-points): 2.3 min on 16 vCPUs (Intel Xeon).", "Our DFT code, r²SCAN DFPT Γ-point phonons, permittivity and Born charges with their ground state (6 atoms, 168 k-points, 1,014-point k-mesh for the density and further k-points of its own for the field's response): 5.0 min on 16 vCPUs (Intel Xeon).", "pydefect, finite-size charge corrections, 11 runs: 2 to 3 s each on 4 vCPUs (AMD EPYC), summing to 25 s.", "Its runs, timed or not, include those on the perfect crystal, and the semilocal search for the defect's structures."]}}